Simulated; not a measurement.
{"property": "binding of a point defect to a dislocation", "host": "GaSb", "host_structure": "zinc-blende", "dislocation": "90° Shockley partial", "burgers_vector": "1/6⟨112⟩, 2.50 Å long", "line": "⟨110⟩", "glide_plane": "{111}", "core": "Sb core", "form": "glide set, with the double-period reconstruction", "defect": "interstitial Ni", "series": ["Interstitials at the 90° Shockley partial (Sb core; double period) in GaSb, by defect", "Interstitial Ni at the dislocations of GaSb, by dislocation"], "definition": "The defect's energy in the perfect crystal less that at its best place found at the core, each over the same cell without it, so that a positive value means attraction. The defect is defined by the atoms added and removed, and may take any shape. The main value has the Fermi level at the middle of each method's own gap, and on each side the charge that HSE06 makes stable there, among those found. The cores' own bands keep their filling.", "cell": "A periodic cell of 576 atoms, 17.3 Å long along the line, has two straight dislocations of opposite sign, joined by a ribbon of intrinsic stacking fault. Each lies 21 Å from the nearest other, and the cell was strained to cancel its mean stress, except along the line. The two cores are chemically unlike, and can carry opposite charges, which shifts each one's electrostatic potential. One dislocation takes the defect.", "method": "Plane-wave PAW DFT in our DFT code, at 0 K, with no vibrations or spin–orbit coupling. Every run has a cutoff of 330 eV (the middle of its fade, and below the program's default for many elements), with our DFT code's larger frozen core for Sb, and Gaussian smearing of 0.01 eV. r²SCAN relaxed the structures, at its own lattice. The values in HSE06 and a dielectric-dependent r²SCAN hybrid (6.4% exact exchange, which is 1/ε∞ in r²SCAN) are single points on those. Each supercell's energy follows our DFT code's search for lower electronic states, magnetic ones included. The reference is a perfect supercell of 576 atoms with the same length along the line. Forces are under 0.02 eV/Å, at the k-point (¼, ¼, ¼). Charged cells have Kumagai and Oba's correction, with r²SCAN's static permittivity (a mean of 16.8), and the two cells are aligned by the potential at the atoms farthest from the cores. A charge counts only where our own test finds its carriers bound to the defect, and not spread through the cell or along a core. A carrier that only a hybrid's own relaxation would trap is missed.", "search": "At the core the learned potential PET-OMat made 96 relaxations, from unlike hollows and other places and from random leaps. At each charge of the main search another learned potential relaxed 76 starts. In 168 more in all, the interstitial had changed places with a near atom. DFT relaxed 22 structures: the lowest of those, and at other charges its own lowest and some with a bond opened. The perfect crystal was searched likewise, with 8 in DFT.", "known_errors": "This kind of calculation missed its small check against measurements. In Si, r²SCAN binds neutral O 44% and neutral B 90% more strongly than measured, and neutral Au 53% more weakly, though measurements average over sites. A weaker check of sites, mostly against images of nitride alloys, passed with 9 of 10: in eight cases in GaN, AlN and diamond (four from one experiment) r²SCAN puts the solute on the observed side of the core, as its size alone would, and in GaN it picks the dislocation that gathers more Al, but not the one that gathers more Mg. Binding energies in other hosts, and the charge levels, are unchecked. In 15 repeats, a cell with 1.8 times the atoms changed r²SCAN's binding by 0.025 eV (3%) on average, and by up to 0.08 eV (20%) for a charged dopant in GaAs. In 5, a longer line changed it by 0.016 eV (1%) on average. In 29 random cases, two searches from different seeds, one twice as wide and neither with exchanges of atoms, gave main values within 0.05 eV in 25. For a vacancy and an interstitial in SiC they differed by 0.6 and 0.7 eV (19 and 66%). In 6 cases the energy at some charge differed by over 0.1 eV, so the other charges and the levels are less sure. On 67 bindings in 14 semiconductors, r²SCAN in VASP differed by 0.024 eV (2%) on average, and at most by 0.18 eV (43%), for Cu in InP. That leaves out five in which VASP ended in another spin state, and those in which it gave no value. In 58 tests of r²SCAN, PBEsol and RPBE on small cells, these settings gave forces within 0.5% of those at 600 eV with the default cores.", "doubts": ["A charged defect's binding here includes the electrostatic potential of a charged line, which depends on the distance to the other core, and in a real crystal on its screening.", "Some of these results are doubtful; see the notes after them."], "charge": {"at_the_core": -2, "in_the_perfect_crystal": 0}, "binding_energy_eV": {"r²SCAN": 1.04, "HSE06": 0.91, "dielectric-dependent r²SCAN hybrid": 1.06}, "by_charge": {"+2": {"r²SCAN at the core": "leaves holes in a band", "r²SCAN in the perfect crystal": "leaves holes in a band"}, "0": {"r²SCAN at the core": "2 Ga + 3 Sb at 2.33–2.59 Å, 0.0 μB", "r²SCAN in the perfect crystal": "3 Ga + 3 Sb at 2.49–2.61 Å, 0.0 μB", "binding_eV": {"r²SCAN": 0.74, "HSE06": 0.7}}, "−1": {"r²SCAN at the core": "1 Ga + 4 Sb at 2.21–2.62 Å, 1.0 μB", "r²SCAN in the perfect crystal": "1 Ga + 4 Sb at 2.29–2.53 Å, 1.0 μB, and metastable, as freeing carriers to a band gains 0.43 eV"}, "−2": {"r²SCAN at the core": "1 Ga + 3 Sb at 2.22–2.47 Å, 0.0 μB", "r²SCAN in the perfect crystal": "1 Ga + 4 Sb at 2.30–2.51 Å, 0.0 μB, and metastable, as freeing carriers to a band gains 0.61 eV"}}, "charge_levels": {"about": "Transitions between the charges that count, in eV above the perfect crystal's valence edge, so with no shallow, hydrogen-like ones. HSE06 has only the charges that r²SCAN makes stable, or nearly so, in or near its gap, at the core or in the crystal. The core's are given only within the window in which the clean core stays neutral, as judged by the clean array's bands and by opening a bond to trap two carriers. Here it's narrowed by a deeper trap, which separate runs found by relaxing a guest's charged form without the guest.", "r²SCAN": {"crystal's_gap": 0.42, "in_the_perfect_crystal": "none found", "window": [0.07, 0.2], "at_the_core": {"−1/−2": 0.15}, "binding_eV_with_the_Fermi_level_at_the_window's_ends": [0.85, 1.02]}, "HSE06": {"crystal's_gap": 0.78, "window": [0.1, 0.42], "at_the_core": {"0/−1": 0.24, "−1/−2": 0.32}, "binding_eV_with_the_Fermi_level_at_the_window's_ends": [0.7, 0.97]}}, "by_place": {"about": "r²SCAN's binding at each unlike place that it relaxed, with the charge 0 there and in the perfect crystal. It leaves out 4 where the defect didn't hold that charge or the other dislocation changed, which may be lower.", "columns": ["x from the core's middle (Å)", "y", "the clean site's volume (% over the crystal's)", "nearest atoms", "binding (eV)"], "rows": [[-0.3, 1.6, 4.7, "2 Ga + 3 Sb at 2.33–2.59 Å", 0.74], [3.9, 1.5, 4.0, "3 Ga + 3 Sb at 2.41–2.72 Å", 0.52], [3.6, 1.6, 1.0, "3 Ga + 3 Sb at 2.39–2.69 Å", 0.5]]}, "structures_in_r²SCAN": {"about": "Of the main states. Atoms are given in Å from the guest, with z along the line, and at the core y normal to {111}. The crystal's nearest neighbours are 2.66 Å apart. An interstitial's clean site is the six nearest atoms of the clean cell. A Löwdin charge depends on its basis, and suits only a comparison of the two places.", "clean_core": {"period_ang": 8.67, "in_8.67_ang_of_line": {"rings_of_3_4_5_or_7_atoms": {"5": 4, "7": 8}, "atoms_without_their_four_usual_neighbours": {"Sb bonded to 3 Ga and 1 Sb": 4}}, "shortest_and_longest_bonds_ang": {"Ga–Sb": [2.6, 2.78], "Sb–Sb": [2.91, 2.91]}, "least_and_greatest_bond_angle_deg": [95, 134]}, "at_the_core": {"ang_from_the_core's_middle": 2.3, "side": "level with its middle", "clean_site's_Voronoi_volume_percent_over_the_crystal's": 3.7, "electron's_potential_energy_at_the_clean_site_over_the_far_atoms'_eV": -0.35, "nearest_atoms": "1 Ga + 3 Sb at 2.22–2.47 Å", "host_atoms_that_moved_over_0.3_bonds": 3, "Lowdin_charge_e": 0.44, "moment_added_to_the_cell_muB": 0.0, "charge_correction_eV": 0.16, "atoms": ["Ni 0.00 0.00 0.00", "Ga -2.07 0.80 0.02", "Sb 2.40 -0.33 0.01", "Sb -0.42 -0.34 2.38", "Sb -0.43 -0.38 -2.40", "Sb -1.39 3.39 -0.06", "Ga -1.01 -2.92 2.17", "Sb 0.08 -3.83 -0.05", "Ga -1.04 -2.95 -2.26", "Ga 2.55 -2.96 -0.05", "Ga 3.39 0.74 -2.15", "Ga 3.44 0.69 2.16", "Ga 1.30 4.08 -0.05", "Sb -4.52 -0.14 -0.04", "Sb 2.03 -0.43 -4.03", "Sb 2.14 -0.38 4.17", "Sb 2.72 3.29 2.11"]}, "in_the_perfect_crystal": {"nearest_atoms": "3 Ga + 3 Sb at 2.49–2.61 Å", "host_atoms_that_moved_over_0.3_bonds": 0, "Lowdin_charge_e": 0.45, "moment_added_to_the_cell_muB": 0.0, "relaxation_volume_from_the_cell's_pressure_ang3": 4.2, "atoms": ["Ni 0.00 0.00 0.00", "Ga 1.82 -1.28 -1.13", "Ga 0.58 2.21 1.01", "Ga -1.89 -1.28 1.00", "Sb 1.83 1.40 -1.23", "Sb -0.71 -2.19 -1.23", "Sb -1.98 1.40 0.96", "Ga 1.83 -1.29 3.18", "Sb -0.67 -2.18 3.18", "Sb 1.84 1.36 3.18", "Sb 3.09 -2.19 1.02", "Sb -1.94 1.37 -3.35", "Ga 0.55 2.27 -3.38", "Ga -1.96 -1.28 -3.38", "Ga -3.22 2.27 -1.21"]}}, "notes_on_the_results": {"doubts": ["In r²SCAN the clean cell would itself take up charge at that Fermi level, so the neutral line isn't the true reference there.", "Our DFT code warned of gap_may_close in HSE06 and the dielectric-dependent r²SCAN hybrid."]}, "run_times": ["r²SCAN relaxation of the host alone in the dipole's cell, with a search for lower electronic states, in our DFT code (576 atoms): 64 s on one H100.", "a search of a defect's sites and shapes, with the learned potential PET-OMat, 2 runs (576 atoms): 276 to 430 s each on 16 vCPUs (AMD EPYC 9755).", "r²SCAN relaxation of the defect in the dipole's cell, with a search for lower electronic states, in our DFT code, 22 runs (577 atoms): 112 to 276 s each on one H100.", "relaxations with a learned potential, and not DFT, 12 runs (577 atoms): 5 to 22 s each on one shared H100.", "r²SCAN relaxation of the host after the guest has left, in the dipole's cell, with a search for lower electronic states, in our DFT code, 4 runs (576 atoms): 82 to 97 s each on one H100.", "HSE06 single point of the defect in the dipole's cell, with a search for lower electronic states, in our DFT code, 3 runs (577 atoms): 180 to 257 s each on one H100.", "HSE06 single point of the host alone in the dipole's cell, with a search for lower electronic states, in our DFT code (576 atoms): 132 s on one H100.", "r²SCAN relaxation of carriers that the clean core traps, in the dipole's cell, with a search for lower electronic states, in our DFT code, 2 runs (576 atoms): 67 to 74 s each on one H100.", "HSE06 single point of carriers that the clean core traps, in the dipole's cell, with a search for lower electronic states, in our DFT code (576 atoms): 142 s on one H100.", "dielectric-dependent r²SCAN hybrid single point of the defect in the dipole's cell, with a search for lower electronic states, in our DFT code (577 atoms): 206 s on one H100.", "dielectric-dependent r²SCAN hybrid single point of the host alone in the dipole's cell, with a search for lower electronic states, in our DFT code (576 atoms): 180 s on one H100.", "r²SCAN relaxation of the host alone in the perfect supercell, with a search for lower electronic states, in our DFT code (576 atoms): 57 s on one H100.", "r²SCAN relaxation of the defect in the perfect supercell, with a search for lower electronic states, in our DFT code, 8 runs (577 atoms): 93 to 234 s each on one H100.", "HSE06 single point of the defect in the perfect supercell, with a search for lower electronic states, in our DFT code, 2 runs (577 atoms): 215 to 589 s each on one H100.", "HSE06 single point of the host alone in the perfect supercell, with a search for lower electronic states, in our DFT code (576 atoms): 136 s on one H100.", "dielectric-dependent r²SCAN hybrid single point of the defect in the perfect supercell, with a search for lower electronic states, in our DFT code (577 atoms): 216 s on one H100.", "dielectric-dependent r²SCAN hybrid single point of the host alone in the perfect supercell, with a search for lower electronic states, in our DFT code (576 atoms): 161 s on one H100."]}